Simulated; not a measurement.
{"formula": "Sr2Ag7In", "space_group": "P-4m2", "property": "orbital make-up of the electronic states", "method": {"name": "r²SCAN, with Löwdin's projections of the states", "program": "our DFT code", "known_error": "In our tests on 61 crystals, our DFT code and VASP agreed within 0.05 eV on a centre and 1 point on a share nine times in ten, but another choice of orbitals often changes a share by 10 to 60% of itself, and typically moves a centre by 0.1 eV, or by 0.3 for an early metal's d and 0.7 for a metal's p."}, "notes": ["Our DFT code projects the states on free atoms' orbitals, made orthogonal by Löwdin's method, and our own script averages over energy, so counts and shares are approximate.", "A shell's centre is the mean energy of the middle 80% of its filled states, over all its element's atoms, and its marks are the means around their 10% and 90% points. Its count includes its share of the bonds, so a formally empty shell has one too.", "Energies are from the Fermi level, and states are counted down to −12 eV, or −17 for In 5s and In 5p. A shell may have gaps between its marks, so its centre is a mean and needn't be a level. Weight in a distant band can pull a mark far out, and the centre too.", "Densities of states are of both spins, and are converged to about 5%, except beside narrow peaks and in dips. Those at the Fermi level are averaged over about 0.1 eV, so beside a steep edge they take in its tail.", "The empty d shell of Sr is projected on for the shares, and not for the counts.", "The d shell of Sr is wide enough to take in part of the neighbours' states, so its weight at the Fermi level can be too high.", "These states are calculated without spin–orbit coupling, which would split In 5p."], "caution": "Some of these results are doubtful; see the notes after them.", "values": {"filled_shells": {"Ag 4d": {"electrons_per_atom": 9.9, "centre_eV": -4.86, "lower_mark_eV": -5.8, "upper_mark_eV": -3.7}, "In 5s": {"electrons_per_atom": 1.6, "centre_eV": -5.33, "lower_mark_eV": -7.5, "upper_mark_eV": -1.3}, "In 5p": {"electrons_per_atom": 2.6, "centre_eV": -2.44, "lower_mark_eV": -5.5, "upper_mark_eV": -0.3}}, "states_at_the_fermi_level_per_eV_per_atom": 0.36, "mean_states_per_eV_per_atom_in_ranges_from_the_fermi_level": {"−1.5 to 0 eV": 0.32, "−0.3 to 0 eV": 0.4, "0 to 0.3 eV": 0.36, "0 to 1.5 eV": 0.44}, "shares_at_the_fermi_level_percent": {"Sr 4d": 25, "In 5p": 21, "Ag 4d": 8, "In 5s": 2, "the rest": 44}, "states_at_the_fermi_level_per_eV_per_atom_of_its_element": {"Sr 4d": 0.46, "Ag 4d": 0.04, "In 5s": 0.076, "In 5p": 0.75}}, "structure": {"cell": {"a": 4.365, "c": 12.431}, "sites": [["Sr", "2g", 0, 0.5, 0.2434], ["Ag", "1a", 0, 0, 0], ["Ag", "1b", 0.5, 0.5, 0], ["Ag", "1c", 0.5, 0.5, 0.5], ["Ag", "2g", 0, 0.5, 0.6442], ["Ag", "2g", 0, 0.5, 0.862], ["In", "1d", 0, 0, 0.5]], "relaxed_in": "r²SCAN", "starting_structure": "a calculated one from the Alexandria database"}, "ground_state": {"method": "r²SCAN", "program": "our DFT code", "energy_above_hull_meV_per_atom": 66, "magnetic_order": "none"}, "notes_on_the_results": {"notes": ["Within 1.5 eV of the Fermi level the density of states, per eV and atom and averaged over about 0.1 eV, is highest (0.50) at +1.00 eV. Within 1.5 eV of the Fermi level it is lowest (0.22) at −1.40 eV.", "The rest of the states lies in shells that aren't named, such as most elements' outer s, or in no orbital, as between the atoms. At the Fermi level it is so large that the named shells are a poor description. Most metals' empty p shells aren't projected on, so their neighbours' counts and shares take in part of that weight."]}, "run_times": {"this_property": ["Our DFT code, r²SCAN single point with density of states, 2 runs (10 atoms, 192 k-points, 1,350-point k-mesh for the density of states): 40 to 60 s each on 16 vCPUs (Intel Xeon).", "Of these, the runs added for the analysis of the shells (methods run: r²SCAN) used 16 vCPU-minutes.", "Of these, the runs added for the analysis of the Fermi level (methods run: r²SCAN) used 11 vCPU-minutes.", "A calculation may also rest on runs that weren't added for it."]}}